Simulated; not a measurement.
{"formula": "Ba2PbF8", "space_group": "Cm", "property": "relaxed structure and formation energy", "method": {"name": "r²SCAN", "program": "dft", "known_error": "On oxides and halides in our tests, it missed measured formation enthalpies by 0.07 eV per atom and volumes by 1% on average. Its competing phases and elements may have used any of our builds. Put on one zero, their energies agreed within 0.13 meV per atom in nine of ten, but about one magnetic run in fifty ended in another state."}, "notes": ["A learned potential took the relaxation's first steps, and DFT finished it. No distortion of lower symmetry was looked for, except any that an order of spins or orbitals brings, so the crystal may be unstable against one.", "The values with spin–orbit coupling rest on a further run, with no atom moved. All the others leave it out. In our tests on four compounds of Pb, formation energies lay 0.12 eV per atom below measured enthalpies on average without the coupling, and 0.03 below with it.", "The hull is built from a list of measured and predicted phases of these elements, in the same method. Most of those were relaxed by a learned potential and then loosely by DFT, which in a few left the potential's cell as it was.", "Without spin–orbit coupling, which lowers free atoms of Tl, Pb, Bi and Po, the cohesive energy is too high.", "A label such as F1 counts that element's sites, in the structure's order.", "The formation energy is relative to bcc Ba, fcc Pb and F₂ molecules.", "The gap of a halide in r²SCAN is typically 25 to 35% too narrow, by our tests."], "values": {"formation_energy_eV_per_atom": -3.287, "energy_above_hull_meV_per_atom": 45, "cohesive_energy_eV_per_atom": 4.55, "band_gap_eV": 3.05, "gap_is_direct": false, "least_direct_gap_eV": 3.07, "density_g_per_cm3": 6.13, "volume_Å3_per_atom": 15.62, "magnetic_order": "none", "formation_energy_with_spin_orbit_eV_per_atom": -3.26, "band_gap_with_spin_orbit_eV": 3.08, "least_direct_gap_with_spin_orbit_eV": 3.08, "dimensions_of_bonding": 3, "is_polar": true, "nearest_neighbours_Å": {"Pb–F": 2.08, "Ba–F": 2.62}, "neighbours": {"Ba": "10 F (9 at 2.62 to 2.84 and 1 at 3.21 Å) [1 more F at 3.42 Å]", "Pb": "7 F at 2.08 to 2.32 Å", "F1, F4 and F5": "1 Pb at 2.08 to 2.14 Å and 2 Ba at 2.67 to 2.84 Å", "F2": "2 Pb at 2.24 and 2.32 Å (142° apart) and 2 Ba at 3.21 Å", "F3": "4 Ba at 2.62 to 2.83 Å"}, "lowest_mixture_of_other_formulas": [{"formula": "Ba3PbF10", "space_group": "Cmcm", "share_of_atoms": 0.636, "formation_energy_eV_per_atom": -3.513, "structure_is_by_analogy": true}, {"formula": "BaPbF6", "space_group": "R-3", "share_of_atoms": 0.364, "formation_energy_eV_per_atom": -2.963, "structure_is_by_analogy": true}], "energy_above_that_mixture_meV_per_atom": 26}, "structure": {"cell": {"a": 6.646, "b": 14.85, "c": 4.312, "beta": 126.15}, "sites": [["Ba", "4b", 0, 0.1702, 0], ["Pb", "2a", 0.4937, 0, 0.068], ["F", "2a", 0.1832, 0, 0.0963], ["F", "2a", 0.6331, 0, 0.6845], ["F", "4b", 0.0037, 0.2736, 0.495], ["F", "4b", 0.2741, 0.4034, 0.305], ["F", "4b", 0.2908, 0.1128, 0.7519]], "relaxed_in": "r²SCAN", "before_relaxation": {"source": "a calculated one from the Alexandria database", "space_group": "Cm", "cell": {"a": 6.674, "b": 15.637, "c": 4.34, "beta": 125.93}, "sites": [["Ba", "4b", 0, 0.1675, 0], ["Pb", "2a", 0.4914, 0, 0.0578], ["F", "2a", 0.18, 0, 0.09], ["F", "2a", 0.6326, 0, 0.6843], ["F", "4b", 0.0035, 0.268, 0.498], ["F", "4b", 0.2723, 0.4056, 0.3062], ["F", "4b", 0.2895, 0.11, 0.7458]]}}, "notes_on_the_results": {"notes": ["Through its 10 F, Ba shares faces with 2 Ba, edges with 5 Ba and 3 Pb, and corners with 2 Ba and 1 Pb. Through its 7 F, Pb shares edges with 6 Ba, and corners with 2 Ba and 2 Pb.", "The crystal lies 45 meV per atom above another structure of this formula, one built by analogy with a form of Ba₂ZrF₈, in space group Pnma. That structure has a formation energy of −3.332 eV per atom and 15.1 Å³ per atom, and is listed with 44 atoms in its primitive cell. On its own mesh of k-points, that structure's gap is 3.6 eV in r²SCAN.", "The relaxed crystal is itself among the listed phases, one from Alexandria.", "No moments survive from a start with parallel spins.", "The band gap is indirect, from the zone-boundary point k = (0, 0, 0.5) to Γ. The least direct gap lies at Γ. Here k is in the reciprocal axes of the conventional cell."]}, "run_times": {"relaxation_and_ground_state": ["The learned potential PET-MAD, first guess at the structure, which DFT may not use (11 atoms): 19 s on 4 vCPUs (AMD EPYC).", "r²SCAN single point, 3 runs (11 atoms): from 8 s (36 k-points) to 26 s (240 k-points) on 4 vCPUs (Intel Xeon), summing to 51 s.", "r²SCAN relaxation (11 atoms, 60 k-points, 7 steps): 22 s on 4 vCPUs (Intel Xeon).", "r²SCAN single point with band energies (11 atoms, 60 k-points, bands at 120 k-points): 35 s on 16 vCPUs (Intel Xeon).", "r²SCAN single point with band energies (11 atoms, 60 k-points, bands at 10 k-points): 14 s on 4 vCPUs (Intel Xeon).", "r²SCAN+SOC single point with band energies (11 atoms, 36 k-points, bands at 11 k-points): 11 s on 16 vCPUs (Intel Xeon).", "Together these used 19 vCPU-minutes."]}}